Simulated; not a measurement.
{"formula": "Cu2HgGeTeS3", "space_group": "Cm", "property": "surface energy and band edges", "of": {"face": "(2 0 -1)", "terminations": ["Hg, with 2 S at 0.08 Å beneath it as cut", "Te, with 2 Cu at 0.23 Å beneath it as cut"]}, "method": {"name": "r²SCAN on a slab", "program": "dft"}, "notes": ["The cut breaks 4.6 Cu–S (2.32 Å), 2.3 Ge–Te (2.57 Å) and 2.3 Hg–S (2.57 Å) bonds per nm², for the two new faces together.", "The slab's two sides differ, so its energy and stress are their means, and any pair of numbers is in the order of the terminations.", "The slab is bare and stoichiometric. A learned potential (PET-OMat) chose its cut.", "The values leave out spin–orbit coupling.", "The remaining notes are on the crystal's structure and ground state.", "r²SCAN puts Cu's and Ag's filled d levels too high, so such a compound's gap is typically 0.6 to 1.1 eV too narrow, and can close."], "caution": "Some of these results are doubtful; see the notes after them.", "values": {"mean_surface_energy_J_per_m2": null, "ionisation_energy_eV": null, "electron_affinity_eV": null}, "structure": {"cell": {"a": 8.054, "b": 8.013, "c": 6.686, "beta": 125.65}, "sites": [["Cu", "4b", 0, 0.223, 0], ["Hg", "2a", 0.4894, 0, 0.4715], ["Ge", "2a", 0.9614, 0, 0.4617], ["Te", "2a", 0.3535, 0, 0.764], ["S", "2a", 0.8818, 0, 0.7364], ["S", "4b", 0.3461, 0.2755, 0.2049]], "relaxed_in": "r²SCAN", "starting_structure": "a calculated one from the Open Quantum Materials Database", "slab": {"atoms": 40, "thickness_A": 20.1, "surface_cell": {"a": 6.75, "b": 6.75, "gamma": 107.2}}}, "ground_state": {"method": "r²SCAN", "program": "dft", "energy_above_hull_meV_per_atom": 73, "magnetic_order": "none"}, "notes_on_the_results": {"notes": ["As cut, the slab seems to have an electric field inside, from a polar cut or from charge that passes between its sides, and it wasn't relaxed. Another termination of this face needn't have one. Such a field tilts a slab's levels, and makes its energy depend on its thickness. So its figures are unreliable, and none is given as a value."], "on_the_method": {"known_error": "None applies, since it gives no value."}}, "run_times": {"this_property": ["The learned potential PET-OMat, first guess at the structure, which DFT may not use (8 atoms): 9 s on 4 vCPUs (AMD EPYC).", "The learned potential PET-OMat, screening and relaxations of candidate slabs, 4 runs (at most 128 atoms): from 58 s (1 face) to 4.6 min (13 faces) on 16 vCPUs, summing to 7.7 min.", "r²SCAN single point, 28 runs: from 19 s (16 atoms, 105 k-points) to 5.2 min (80 atoms, 48 k-points, cell with vacuum) on 16 vCPUs (AMD EPYC), summing to 36 min.", "r²SCAN single point, 4 runs (8 atoms): from 22 s (225 k-points) to 33 s (175 k-points) on 4 vCPUs (AMD EPYC), summing to 1.8 min.", "r²SCAN relaxation in a fixed cell, 4 runs (12 k-points, cell with vacuum): from 77 s (48 atoms, 6 steps) to 4.2 min (80 atoms, 7 steps) on 16 vCPUs (AMD EPYC), summing to 8.9 min.", "r²SCAN single point with band energies, 2 runs (15 k-points, bands at 17 k-points, cell with vacuum): 2.3 min (64 atoms) and 4.2 min (80 atoms) on 16 vCPUs (AMD EPYC).", "r²SCAN single point with band energies, 2 runs (8 atoms, bands at 1 k-point): 12 s (80 k-points) and 12 s (5×5×5 k-mesh) on 4 vCPUs (AMD EPYC).", "HSE06 single point with band energies, 2 runs (8 atoms, 80 k-points): 27 s (bands at 2 k-points) and 53 s (bands at 5 k-points) on 16 vCPUs (AMD EPYC).", "HSE06 single point (8 atoms, 80 k-points): 52 s on 16 vCPUs (AMD EPYC).", "HSE06 single point, 2 runs (48 atoms, 6 k-points, cell with vacuum): 2.9 to 3.0 min each on 16 vCPUs (AMD EPYC).", "Together these used 18 vCPU-hours.", "These runs were for 7 cuts of its faces together."]}}